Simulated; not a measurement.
{"formula": "LiAlO2", "space_group": "P4_12_12", "property": "relaxed structure and ground state", "method": {"name": "revPBE", "program": "dft", "in_general": "The crystal is relaxed with density functional theory in a plane-wave PAW code, using revPBE, a GGA functional, with spin. DFT starts from a learned potential's guess (PET-MAD or PET-OMat) where that lies near the starting structure, and from the starting structure too where the guess goes far. A few collinear magnetic orders are tried wherever a moment survives, and the relaxation keeps the starting symmetry unless such an order lowers it. All this is at 0 K, for perfectly ordered crystals, without zero-point energy, spin–orbit coupling, a Hubbard U or long-range dispersion forces."}, "structure": {"cell": {"a": 5.27, "c": 6.355}, "sites": [["Li", "4a", 0.1861, 0.1861, 0], ["Al", "4a", 0.8228, 0.8228, 0], ["O", "8b", 0.1606, 0.7904, 0.9773]], "relaxed_in": "revPBE", "starting_structure": "a measured one from the Crystallography Open Database", "before_relaxation": {"space_group": "P4_12_12", "cell": {"a": 5.159, "c": 6.27}, "sites": [["Li", "4a", 0.1864, 0.1864, 0], ["Al", "4a", 0.8261, 0.8261, 0], ["O", "8b", 0.1631, 0.7903, 0.9774]]}}, "values": {"volume_Å3_per_atom": 11.03, "density_g_per_cm3": 2.48, "formation_energy_eV_per_atom": -2.59, "band_gap_eV": 4.61, "least_direct_gap_eV": 4.61, "magnetic_order": "none"}, "measured": ["Measured at 345 K: a = 5.159 Å and c = 6.270 Å (Wiedemann et al., Chemistry of Materials, 2016; COD 4002659). The relaxed volume is 5.8% larger. In the measured cell, the relaxed fractional coordinates put every atom within 0.03 Å of its measured place."], "notes_on_the_results": {"notes": ["Relaxed LiAlO₂: space group P4_12_12, 16 atoms in the primitive cell, 11.03 Å³ per atom, 2.48 g/cm³", "Neighbours: Li has 4 O (2 at 1.99 and 2 at 2.09 Å) [LiO₄, with angles of 83, 111 and 122°]. Al has 4 O (2 at 1.78 and 2 at 1.79 Å) [AlO₄ tetrahedron, angles 101 to 112°]. O has 2 Al at 1.78 and 1.79 Å (125° apart) and 2 Li at 1.99 and 2.09 Å. The shortest Li–Al distance is 2.71 Å, Li–Li 3.15 Å and Al–Al 3.17 Å.", "Formation energy: −2.590 eV per atom, from bcc Li (space group Im-3m), fcc Al (space group Fm-3m) and O₂ molecules.", "Magnetism: no moments survive from a start with parallel spins.", "Band gap (revPBE): 4.61 eV, direct, at Γ."]}, "run_times": {"this_calculation": ["revPBE single point, 2 runs (16 atoms): 13 s (200 k-points) and 15 s (64 k-points, spin-polarised) on 4 vCPUs (Intel Xeon).", "revPBE relaxation (16 atoms, 64 k-points, 6 steps): 16 s on 4 vCPUs (Intel Xeon).", "revPBE single point with band energies, 2 runs (16 atoms, 54 k-points): 9 s (bands at 3 k-points) and 21 s (bands at 42 k-points) on 4 vCPUs (Intel Xeon).", "Together these used 4.9 vCPU-minutes."]}}